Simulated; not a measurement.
{"property": "binding energies and charge levels of a defect pair", "host": "monoclinic HfO₂", "formula": "HfO2", "space_group": "P2_1/c", "defect": "Al on a site of Hf next to Mg on a site of Hf", "symbol": "Al_Hf–Mg_Hf", "method": "The defects' values and the gaps are calculated by DFT, and not measured. The main ones are the hybrid HSE06's, with PBE0's and r²SCAN's beside them where those were obtained. The program is the DFT code, a plane-wave PAW code, at 420 eV, with one mean-value k-point in each supercell. In every functional the cell is held at r²SCAN's lattice, and the host's sites and the distances between them are r²SCAN's. At each charge r²SCAN relaxed many starts in the small cell (sites, bonds made or broken, spins and random moves), and the best of those in the main cell. HSE06 then relaxed the best few at the charges that might be stable, with further starts where a carrier might settle on one atom. PBE0, whose gap is wider, relaxed HSE06's lowest states again. Charged cells have Kumagai and Oba's correction (Phys. Rev. B 89, 195205), by our own code, with the static permittivity. Band edges are the perfect crystal's in the same functional, a hybrid's from a coarse mesh plus r²SCAN's change to a fine one, and they aren't shifted to the measured gap. As a check of the size, r²SCAN's lowest structures were relaxed again in the large cell. There is no spin–orbit coupling, dispersion term or vibrational energy. Each run's spin is collinear and fixed. Open shells with no net spin were tried only on dangling bonds in a covalent crystal, or where some moments had turned over by themselves. Holes on separate anions were mostly tried only with parallel spins, so their net spin is undecided.", "known_error": "Against 60 measured levels of pairs, most of them in Si and none a deep one in an oxide, this method's HSE06 missed by 0.09 eV on average and by at most 0.42, so close levels or spins may be in the wrong order, and 14 of the 60 came out metastable or at or beyond a band's edge. Against 18 measured binding energies HSE06 missed by 0.21 eV on average and by at most 0.74, nearly always binding too strongly. Other functionals' values weren't checked against measurements. Levels in wide-gap oxides and nitrides are probably less sure, since they move with the share of exact exchange. The large cell moved about 95% of r²SCAN's levels and bindings by 0.09 eV or less, though it tends to move a layered host's further. Searching 61 defects again, with three times the random moves, found a lower state in HSE06 for 5 of them, by 0.2 to 0.5 eV, and at 7 of 183 stable charges.", "definitions": "The two parts are nearest neighbours of their kinds of site, and an interstitial lies beside its partner or on an atom beside it. A binding energy is the separate parts' energy less the pair's, so it's positive where they attract. At a fixed charge the parts share it in the cheapest way that their counted states allow, which may leave a hole (h⁺) or an electron (e⁻) to the crystal. At a given Fermi level each has its own stable charge, and electrons come and go at that level. A neutral defect is the lowest of its neutral state and its charged ones with their carriers given to the crystal, at the band's edge or self-trapped. Each charge has the lowest sites, shape and spin that were found for it, so a level may join states on unlike sites. Levels are thermodynamic. Stable charges, structures and unlabelled values are HSE06's. A level at or just beyond an edge is of a localised state, and may lie inside the real gap, above all where HSE06's is too narrow. Another functional's values are for the same charges, from its own valence band, and may lie outside its own gap. They're left out where no such state was obtained in it, or its lowest isn't counted. A state isn't counted if a carrier has over 30% of its weight spread on the far half of the atoms, so shallow, hydrogen-like levels are missing, and such a donor or acceptor shows as charged across the gap. Nor is one in which the host breaks down at an extreme charge, by joining its anions with more holes than the parts bring or by further atoms leaving their sites, though most that have a milder charge's shape do count, as do most pairs with v_O at +2. Such states weren't searched in full. A state's energy is its cell's less the perfect cell's, with its electrons exchanged at the valence band's top and no reservoir for its atoms. Its nearest atoms are in Å from its middle. An atom's moment is the spin in its share of the cell, which can be a neighbour's dangling bond's. A small v is a vacancy.", "notes_with_values_in_HSE06_unless_they_name_another_method": ["Some of these results are doubtful; see the notes after them."], "band_gap_eV": {"HSE06": 5.69, "PBE0": 6.45, "r2SCAN": 4.59}, "binding_energies": {"at_fixed_charge": [{"reaction": "Al_Hf(0) + Mg_Hf(0) → Al_Hf–Mg_Hf(0)", "binding_eV": {"HSE06": 1.11, "PBE0": 1.11, "r2SCAN": 1.07, "r2SCAN_in_the_large_cell": 1.06}}, {"reaction": "Al_Hf(-1) + Mg_Hf(0) → Al_Hf–Mg_Hf(-1)", "binding_eV": {"HSE06": 1.1, "PBE0": 1.1, "r2SCAN": 1.07, "r2SCAN_in_the_large_cell": 1.05}}, {"reaction": "Al_Hf(-1) + Mg_Hf(-2) → Al_Hf–Mg_Hf(-3)", "binding_eV": {"HSE06": -0.18, "PBE0": -0.18, "r2SCAN": -0.19, "r2SCAN_in_the_large_cell": -0.23}}], "by_fermi_level_in_HSE06": [{"fermi_level": "the host's own trapped hole's", "reaction": "Al_Hf(+1) + Mg_Hf(+2) + 3 e⁻ → Al_Hf–Mg_Hf(0)", "doubt": "Undecided, since in HSE06 it would move by -1.1 eV with the rearranged states that aren't counted.", "binding_eV": {"HSE06": 0.18}}, {"fermi_level": "mid-gap", "reaction": "Al_Hf(-1) + Mg_Hf(-2) → Al_Hf–Mg_Hf(-3)", "binding_eV": {"HSE06": -0.18}}, {"fermi_level": "the conduction band's bottom", "reaction": "Al_Hf(-1) + Mg_Hf(-2) → Al_Hf–Mg_Hf(-3)", "binding_eV": {"HSE06": -0.18}}], "between_neutral_defects_in_HSE06": {"binding_eV": {"HSE06": 1.11}, "with_their_carriers_in_the_crystal": []}, "further_apart_in_r2SCAN": {"charge": -3, "about": "Some pairings beyond nearest neighbours, on the nearest pair's kinds of site, each relaxed once at its spin, with no search. A negative energy means that it's bound more strongly.", "pairings": [{"sites_apart_Å": 4.54, "energy_above_the_nearest_pair_eV": {"r2SCAN": 0.06}}]}}, "stable_charges_in_HSE06": [0, -1, -3], "charge_transition_levels": [{"transition": "(0/-1)", "above_valence_band_eV": {"HSE06": 0.84, "PBE0": 1.23, "r2SCAN": 0.19, "r2SCAN_in_the_large_cell": 0.2}, "below_conduction_band_in_HSE06_eV": 4.84}, {"transition": "(-1/-3)", "above_valence_band_eV": {"HSE06": 1.96, "PBE0": 2.35, "r2SCAN": 1.11, "r2SCAN_in_the_large_cell": 1.12}, "below_conduction_band_in_HSE06_eV": 3.72}], "levels_of_metastable_charges_between": [{"transition": "(-1/-2)", "above_valence_band_eV": {"HSE06": 2.21, "r2SCAN": 1.22}, "below_conduction_band_in_HSE06_eV": 3.48}, {"transition": "(-2/-3)", "above_valence_band_eV": {"HSE06": 1.72, "r2SCAN": 0.99}, "below_conduction_band_in_HSE06_eV": 3.97}], "parts_alone": {"Al_Hf": {"stable_charges_in_HSE06": [1, 0, -1], "charge_transition_levels": [{"transition": "(+1/0)", "above_valence_band_eV": {"HSE06": 0.48, "PBE0": 0.86}, "below_conduction_band_in_HSE06_eV": 5.21}, {"transition": "(0/-1)", "above_valence_band_eV": {"HSE06": 0.84, "PBE0": 1.22, "r2SCAN": 0.19, "r2SCAN_in_the_large_cell": 0.19}, "below_conduction_band_in_HSE06_eV": 4.85}]}, "Mg_Hf": {"stable_charges_in_HSE06": [2, 1, 0, -2], "charge_transition_levels": [{"transition": "(+2/+1)", "above_valence_band_eV": {"HSE06": 0.16, "PBE0": 0.54}, "below_conduction_band_in_HSE06_eV": 5.53}, {"transition": "(+1/0)", "above_valence_band_eV": {"HSE06": 0.61, "PBE0": 0.99}, "below_conduction_band_in_HSE06_eV": 5.08}, {"transition": "(0/-2)", "above_valence_band_eV": {"HSE06": 1.32, "PBE0": 1.7, "r2SCAN": 0.48, "r2SCAN_in_the_large_cell": 0.48}, "below_conduction_band_in_HSE06_eV": 4.37}], "levels_of_metastable_charges_between": [{"transition": "(0/-1)", "above_valence_band_eV": {"HSE06": 1.61, "PBE0": 1.99, "r2SCAN": 0.58, "r2SCAN_in_the_large_cell": 0.6}, "below_conduction_band_in_HSE06_eV": 4.08}, {"transition": "(-1/-2)", "above_valence_band_eV": {"HSE06": 1.03, "PBE0": 1.42, "r2SCAN": 0.37, "r2SCAN_in_the_large_cell": 0.36}, "below_conduction_band_in_HSE06_eV": 4.66}]}}, "states": [{"method": "HSE06", "charge": 0, "stable_for_fermi_levels_eV": [0.0, 0.84], "net_spin_μB": 1, "structure": "One O lies between the sites, with 1 O at 1.45 Å, 1 Al at 1.89 Å and 2 Hf at 2.17 to 2.82 Å. One Mg lies on a 7-fold site of Hf, with 6 O at 2.07 to 2.20 Å. One Al lies 0.47 Å from a 7-fold site of Hf, with 5 O at 1.78 to 1.98 Å. A 3-fold site of O is empty, 1.17 Å from the O, 2.27 Å from the Mg and 2.41 Å from the Al. Its largest moments, in μB, are 0.83 on O.", "energy_eV": {"HSE06": 28993.328}, "of_which_Kumagai_Oba_correction_eV": 0, "nearest_atoms": ["O -1.03 -0.10 -0.45", "Mg 2.04 1.38 0.02", "Al -1.07 -1.60 0.69", "O -2.25 -0.03 -1.23", "O 0.58 -2.29 0.70", "O -2.17 -2.73 1.66", "O -0.43 -0.58 2.17", "O -1.80 -2.58 -0.88", "O 2.44 -0.08 1.43", "O 3.43 2.55 -1.00", "O 0.99 2.07 -1.66", "O 2.89 -0.17 -1.19", "O 0.48 2.65 0.81", "Hf -0.63 1.07 -2.24", "O 2.94 2.50 1.69", "O -2.84 -0.04 1.49", "O 0.52 -0.47 -2.87", "O -1.78 2.53 -0.96", "Hf -3.35 1.41 0.09"], "next_state_found": {"method": "HSE06", "higher_by_eV": {"HSE06": 0.19}, "net_spin_μB": 1, "structure": "One O lies between the sites, with 1 O at 1.31 Å, 1 Al at 1.90 Å and 1 Hf at 2.80 Å. One Mg lies 0.40 Å from a 7-fold site of Hf, with 6 O at 1.97 to 2.18 Å. One Al lies 0.66 Å from a 7-fold site of Hf, with 5 O at 1.78 to 2.12 Å. A 4-fold site of O is empty, 1.25 Å from the O, 2.59 Å from the Mg and 2.75 Å from the Al. Its largest moments, in μB, are 0.46 on O and 0.46 on O."}}, {"method": "HSE06", "charge": -1, "stable_for_fermi_levels_eV": [0.84, 1.96], "net_spin_μB": 0, "structure": "One O lies between the sites, with 1 O at 1.45 Å, 1 Al at 1.89 Å and 2 Hf at 2.18 to 2.82 Å. One Mg lies on a 7-fold site of Hf, with 6 O at 2.05 to 2.28 Å. One Al lies 0.47 Å from a 7-fold site of Hf, with 5 O at 1.78 to 1.99 Å. A 3-fold site of O is empty, 1.18 Å from the O, 2.26 Å from the Mg and 2.42 Å from the Al.", "energy_eV": {"HSE06": 28994.171}, "of_which_Kumagai_Oba_correction_eV": 0.487, "nearest_atoms": ["O -1.00 -0.13 -0.46", "Mg 1.98 1.47 0.04", "Al -1.05 -1.63 0.69", "O -2.24 -0.07 -1.23", "O 0.60 -2.31 0.70", "O -2.14 -2.76 1.65", "O -0.42 -0.61 2.17", "O -1.77 -2.62 -0.88", "O 0.62 2.82 0.76", "O 3.44 2.53 -1.00", "O 1.05 1.97 -1.81", "O 2.45 -0.09 1.43", "Hf -0.61 1.03 -2.26", "O 3.01 2.47 1.70", "O 2.91 -0.21 -1.20", "O -2.81 -0.08 1.49", "O -1.73 2.48 -0.97", "O 0.52 -0.54 -2.87", "Hf -3.31 1.39 0.09"], "next_state_found": {"method": "HSE06", "higher_by_eV": {"HSE06": 0.44}, "net_spin_μB": 0, "structure": "One O lies between the sites, with 1 O at 1.45 Å, 1 Mg at 2.04 Å and 2 Hf at 2.19 to 2.84 Å. One Mg lies on a 7-fold site of Hf, with 7 O at 2.02 to 2.41 Å. One Al lies on a 7-fold site of Hf, with 5 O at 1.85 to 2.14 Å. A 3-fold site of O is empty, 1.01 Å from the O, 2.20 Å from the Mg and 2.36 Å from the Al."}}, {"method": "HSE06", "charge": -2, "stable_for_fermi_levels_eV": null, "net_spin_μB": 1, "structure": "One Mg lies on a 7-fold site of Hf, with 6 O at 2.05 to 2.28 Å. One Al lies 0.37 Å from a 7-fold site of Hf, with 6 O at 1.83 to 2.22 Å. Those two atoms are 4.20 Å apart. Its largest moments, in μB, are 0.65 on O and 0.33 on O.", "energy_eV": {"HSE06": 28996.381}, "of_which_Kumagai_Oba_correction_eV": 1.173}, {"method": "HSE06", "charge": -3, "stable_for_fermi_levels_eV": [1.96, 5.69], "net_spin_μB": 0, "structure": "One Al lies on a 7-fold site of Hf, with 6 O at 1.86 to 2.19 Å. One Mg lies on a 7-fold site of Hf, with 6 O at 2.00 to 2.49 Å. Those two atoms are 4.04 Å apart.", "energy_eV": {"HSE06": 28998.096}, "of_which_Kumagai_Oba_correction_eV": 2.018, "nearest_atoms": ["Al -0.21 1.46 1.38", "Mg 0.21 -1.46 -1.38", "O 1.34 0.44 1.53", "O 0.73 2.93 0.52", "O -1.04 0.40 -0.01", "O 0.42 2.15 3.09", "O 1.88 -0.39 -1.10", "O 1.26 -3.03 -2.15", "O -1.79 2.56 2.09", "O 0.87 -2.17 0.53", "O -0.57 -0.02 -2.80", "O -1.37 -0.04 2.47", "O -1.48 -2.56 -0.41", "O -1.12 -2.63 -3.13", "O -1.64 2.80 -0.65"], "next_state_found": {"method": "HSE06", "higher_by_eV": {"HSE06": 0.02}, "net_spin_μB": 0, "structure": "One Al lies on a 7-fold site of Hf, with 6 O at 1.83 to 2.13 Å. One Mg lies 0.32 Å from a 7-fold site of Hf, with 7 O at 2.06 to 2.66 Å. Those two atoms are 3.59 Å apart."}}], "search": {"charges_tried": [-5, -4, -3, -2, -1, 0, 1, 2], "r2SCAN_relaxations_in_the_small_cell": 503, "r2SCAN_relaxations_in_the_main_cell": 48, "HSE06_relaxations": 41}, "host_crystal": {"lattice": "relaxed in r²SCAN", "primitive_cell_Å": ["5.1140 0.0000 -0.0063", "0.0000 5.1815 0.0000", "-0.8642 0.0000 5.2243"], "atoms_Å": ["Hf 0.8923 0.2168 1.5230", "Hf 3.3574 4.9648 3.6950", "Hf 3.7896 2.8075 1.0828", "Hf 0.4602 2.3740 4.1351", "O -0.1845 3.8465 2.7241", "O 4.4343 1.3350 2.4938", "O 4.0022 1.2557 5.1060", "O 0.2476 3.9258 0.1120", "O 1.6318 0.8613 3.4243", "O 2.6180 4.3202 1.7937", "O 2.1859 3.4521 4.4058", "O 2.0639 1.7294 0.8121"], "static_permittivity_in_r2SCAN_xx_yy_zz": [19.8, 18.3, 15.0], "supercells": {"small": {"atoms": 96, "nearest_image_Å": 10.6}, "main": {"atoms": 144, "nearest_image_Å": 12.4, "matrix": [[-1, 2, -1], [1, 2, 1], [2, -1, -1]], "k_point": [0.23, -0.23, -0.208]}, "large": {"atoms": 288, "nearest_image_Å": 15.9}}}, "notes_on_the_results": {"notes_with_values_in_HSE06_unless_they_name_another_method": ["Al_Hf–Mg_Hf(0) has more of the host's atoms off their sites than at -3, so its further carriers may be held by the rearranged host as much as by the defect.", "Al_Hf–Mg_Hf(-1) has more of the host's atoms off their sites than at -3, so its further carriers may be held by the rearranged host as much as by the defect.", "Al_Hf–Mg_Hf(+1) has a state in which atoms of the host have joined or left their sites to take the further holes, which isn't counted. It would lie under the less positive charges for a Fermi level below 1.07 eV.", "Al_Hf–Mg_Hf(+2) has a state in which atoms of the host have joined or left their sites to take the further holes, which isn't counted. It would lie under the less positive charges for a Fermi level below 0.52 eV.", "Al_Hf(+1) has a state in which atoms of the host have joined or left their sites to take the further holes, which isn't counted. It would lie under the less positive charges for a Fermi level below 1.15 eV. The state that is given lies 0.98 eV above it.", "Al_Hf(+2) has a state in which atoms of the host have joined or left their sites to take the further holes, which isn't counted. It would lie under the less positive charges for a Fermi level below 0.94 eV.", "Mg_Hf(+2) has more bonds between the host's anions than at -2, so its further holes may be held by the rearranged host as much as by the defect.", "Mg_Hf(+1) has more bonds between the host's anions than at -2, so its further holes may be held by the rearranged host as much as by the defect.", "Mg_Hf(+1) has a state in which atoms of the host have joined or left their sites to take the further holes, which isn't counted. It would lie under the less positive charges for a Fermi level below 0.79 eV. The state that is given lies 0.19 eV above it.", "Mg_Hf(+2) has a state in which atoms of the host have joined or left their sites to take the further holes, which isn't counted. It would lie under the less positive charges for a Fermi level below 0.81 eV. The state that is given lies 0.86 eV above it.", "In HSE06 the host traps a hole by itself, 0.10 eV from the band's edge, so a further one that a defect holds no more than 0.05 eV deeper isn't counted."]}, "run_times": ["search of many r²SCAN relaxations, four at a time, in the small cell, 11 runs (96 atoms): 1,591 to 5,630 s each on 16 vCPUs (AMD EPYC).", "r²SCAN relaxation, in the main cell, 50 runs: 67 to 689 s each on 8 vCPUs (AMD EPYC, Intel Xeon).", "HSE06 band edges, in the primitive cell (12 atoms): 17 s on 32 vCPUs (AMD EPYC).", "r²SCAN band edges, in the primitive cell, 2 runs (12 atoms): 8 to 42 s each on 32 vCPUs (AMD EPYC).", "HSE06 relaxation, in the main cell, 42 runs: 7 to 44 s each on one H100.", "HSE06 relaxation, in the main cell, which ended unfinished: 47 s on one H100.", "r²SCAN relaxation, in the large cell: 94 s on 32 vCPUs (AMD EPYC).", "r²SCAN relaxation, in the large cell, 3 runs: 7 to 15 s each on one H100.", "PBE0 relaxation, in the main cell, 4 runs: 6 to 12 s each on one H100.", "PBE0 band edges, in the primitive cell (12 atoms): 15 s on 32 vCPUs (AMD EPYC)."]}